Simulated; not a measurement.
{"formula": "K3AgHf3S8", "space_group": "R-3m", "property": "band gap", "method": {"name": "HSE06, without phonons or spin–orbit coupling, but for the values that name the coupling", "program": "dft", "known_error": "In our tests on nine compounds of Cu with an early transition metal, HSE06 was usually too wide, by 0.3 eV on average, and in two such oxides of Ag it was within 0.25."}, "notes": ["The change that spin–orbit coupling makes to the gap is from HSE06 made self-consistent with it.", "Coordinates of k are in the reciprocal axes of the conventional cell."], "values": {"band_gap_eV": 1.0, "gap_type": "indirect", "valence_top_at": "zone-boundary point k = (0, 0.5, 1)", "conduction_bottom_at": "Γ", "least_direct_gap_eV": 1.07, "least_direct_gap_at": "zone-boundary point k = (0, 0.5, 1)", "band_gap_with_spin_orbit_eV": 0.98, "least_direct_gap_with_spin_orbit_eV": 1.07}, "structure": {"cell": {"a": 7.58, "c": 21.935}, "sites": [["K", "9d", 0.5, 0, 0.5], ["Ag", "3a", 0, 0, 0], ["Hf", "9e", 0.5, 0, 0], ["S", "6c", 0, 0, 0.2676], ["S", "18h", 0.1544, 0.8456, 0.6022]], "relaxed_in": "r²SCAN", "starting_structure": "a calculated one from the Alexandria database"}, "ground_state": {"method": "r²SCAN", "program": "dft", "energy_above_hull_meV_per_atom": 67, "band_gap_eV": 0.39, "band_gap_with_spin_orbit_eV": 0.36, "magnetic_order": "none"}, "run_times": {"this_property": ["HSE06 single point with band energies (15 atoms, 50 k-points, bands at 2 k-points): 2.2 min on 16 vCPUs (Intel Xeon).", "HSE06 single point (15 atoms, 16 k-points): 11 s on 16 vCPUs (Intel Xeon).", "HSE06+SOC single point (15 atoms, 16 k-points): 79 s on 16 vCPUs (Intel Xeon).", "Together these used 59 vCPU-minutes."]}}